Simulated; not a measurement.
{"formula": "Ba2Ni3F10", "space_group": "C2/m", "property": "magnetic ground state among collinear orders", "method": {"name": "r²SCAN+U (U = 2.4 eV on Ni)", "program": "dft", "known_error": "On oxides and halides with a U in our tests, it told rightly whether a magnet has a net moment or is an antiferromagnet in 158 of 184, missed measured ordered moments by 0.3 μB on average, and gave an order to 10 of 11 that really have none. Its competing phases and elements may have used one too. Put on one zero, their energies agreed within 0.13 meV per atom in nine of ten, but about one magnetic run in fifty ended in another state."}, "notes": ["The moments are spins alone, and a site's is that within a sphere whose radius is about 0.4 of its atom's shortest bond.", "A label such as Ni1 counts that element's sites, in the structure's order.", "In our tests on five chlorides and bromides, the gap in r²SCAN with a U was up to 1.5 eV too narrow. We have tested no fluoride, whose gap may be several eV too narrow."], "caution": "Some of these results are doubtful; see the notes after them.", "structure": {"cell": {"a": 18.574, "b": 5.948, "c": 7.811, "beta": 111.76}, "sites": [["Ba", "4i", 0.1146, 0, 0.7213], ["Ba", "4i", 0.2181, 0, 0.3145], ["Ni", "4g", 0, 0.2465, 0], ["Ni", "4i", 0.3225, 0, 0.9811], ["Ni", "4i", 0.4258, 0, 0.5398], ["F", "4e", 0.25, 0.25, 0], ["F", "4h", 0, 0.2729, 0.5], ["F", "4i", 0.0171, 0, 0.1839], ["F", "4i", 0.2631, 0, 0.7155], ["F", "4i", 0.3669, 0, 0.2565], ["F", "4i", 0.4798, 0, 0.8155], ["F", "8j", 0.1119, 0.2408, 0.0293], ["F", "8j", 0.1492, 0.2609, 0.4741]], "relaxed_in": "r²SCAN+U (U = 2.4 eV on Ni)", "starting_structure": "a measured one from the Crystallography Open Database"}, "values": {"magnetic_order": "antiferromagnetic", "kind_of_order_is_decided_in_this_method": true, "net_moment_μB_per_formula_unit": 0.0, "site_moments_μB": {"Ni1": [1.74, -1.74], "Ni2": [1.73, -1.73], "Ni3": [1.74, -1.74], "F3": [0.07, -0.07], "F4": [0.03, -0.03], "F8": [0.03, -0.03]}, "list_of_orders": [{"order": "the ground state's order (spins opposed in none of the Ni1–Ni1 pairs at 2.93 Å, all of the Ni3–Ni3 pairs at 3.04 Å, all of the Ni1–Ni2 pairs at 3.58 Å, all of the Ni1–Ni3 pairs at 3.66 Å, all of the Ni2–Ni3 pairs at 4.06 Å and all of the Ni2–Ni2 pairs at 4.10 Å)", "energy_meV_per_magnetic_atom": -19.8}, {"order": "spins opposed in none of the Ni1–Ni1 pairs at 2.93 Å, none of the Ni3–Ni3 pairs at 3.04 Å, none of the Ni1–Ni2 pairs at 3.58 Å, all of the Ni1–Ni3 pairs at 3.66 Å, all of the Ni2–Ni3 pairs at 4.06 Å and all of the Ni2–Ni2 pairs at 4.10 Å", "energy_meV_per_magnetic_atom": -17.5}, {"order": "spins opposed in none of the Ni1–Ni1 pairs at 2.93 Å, all of the Ni3–Ni3 pairs at 3.04 Å, half of the Ni1–Ni2 pairs at 3.58 Å, half of the Ni1–Ni3 pairs at 3.66 Å, all of the Ni2–Ni3 pairs at 4.06 Å and all of the Ni2–Ni2 pairs at 4.10 Å", "energy_meV_per_magnetic_atom": -17.0}, {"order": "parallel spins", "energy_meV_per_magnetic_atom": 0}]}, "ground_state": {"method": "r²SCAN+U", "program": "dft", "energy_above_hull_meV_per_atom": 0}, "notes_on_the_results": {"notes": ["By their coarse meshes of k-points, the list's energies can be several meV off.", "Spins are parallel out to 3.02 Å, and opposed in all of the Ni3–Ni3 pairs at 3.04 Å and in all of the Ni1–Ni2 pairs at 3.58 Å. The pairs that F bridges at over 140° are Ni–F–Ni at 4.06 Å (173°) and 4.10 Å (180°), all opposed.", "This is the lowest state found from 43 collinear starts. The list's distances and energies, per Ni, are from rougher runs with fewer k-points, on the structure relaxed from parallel spins. With the full k-points, and relaxed only where that promised a gain, this state lies 19.8 meV per Ni below parallel spins. Relaxing this order promised next to no gain, so its structure is the one to which the parallel start relaxed. The list leaves out further states, from −16.6 up."]}}